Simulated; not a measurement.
{"formula": "Hf4Fe2Sn5", "space_group": "P2/m", "property": "magnetic ground state among collinear orders", "method": {"name": "r²SCAN", "program": "dft", "known_error": "On metals of V to Ni other than oxides and halides in our tests, it told rightly whether a magnet has a net moment or is an antiferromagnet in 82 of 96, made strong magnets' net moments 14% too large on average, and gave moments to 13 of 22 that have no magnetic order. Its competing phases and elements may have used any of our builds. Put on one zero, their energies agreed within 0.13 meV per atom in nine of ten, but about one magnetic run in fifty ended in another state."}, "notes": ["The moments are spins alone, and a site's is that within a sphere whose radius is about 0.4 of its atom's shortest bond.", "A label such as Hf1 counts that element's sites, in the structure's order.", "The values with spin–orbit coupling rest on a further run, with no atom moved and the spins started along c. All the others leave it out.", "r²SCAN puts the magnetic metals Cr, Fe and Co too low in energy beside many of their compounds, so one that has been made can seem unstable, most of all where that element is among its competing phases.", "Plain r²SCAN's moments in the antiferromagnetic metals that we tested were about right where the measured ones are large, but 1 to 2 μB too high where those are about 2 μB or less. Plain r²SCAN also gives moments, small or large, to many metals that have no magnetic order."], "caution": "Some of these results are doubtful; see the notes after them.", "values": {"magnetic_order": "antiferromagnetic", "kind_of_order_is_decided_in_this_method": true, "net_moment_μB_per_formula_unit": 0.0, "site_moments_μB": {"Hf1": [0.09, -0.09], "Fe": [1.58, -1.58]}, "with_spin_orbit": {"sizes_of_spin_moments_μB": {"Fe": 1.56}}, "without_it_on_the_same_k_points": {"sizes_of_spin_moments_μB": {"Fe": 1.56}}, "list_of_orders": [{"order": "spins opposed in none of the Fe–Fe pairs at 2.63 Å, none at 6.82 Å and all at 6.85 Å", "energy_meV_per_magnetic_atom": -1.7}, {"order": "parallel spins", "energy_meV_per_magnetic_atom": 0}, {"order": "spins opposed in none of the Fe–Fe pairs at 2.63 Å, all at 6.82 Å and all at 6.85 Å", "energy_meV_per_magnetic_atom": 8.6}, {"order": "the ground state's order (spins opposed in all of the Fe–Fe pairs at 2.63 Å, all at 6.82 Å and all at 6.85 Å)", "energy_meV_per_magnetic_atom": 13.3}]}, "structure": {"cell": {"a": 7.421, "b": 3.284, "c": 9.171, "beta": 92.77}, "sites": [["Hf", "2m", 0.3028, 0, 0.1504], ["Hf", "2m", 0.2983, 0, 0.5641], ["Fe", "2n", 0.4187, 0.5, 0.3617], ["Sn", "1b", 0, 0.5, 0], ["Sn", "2n", 0.0465, 0.5, 0.3368], ["Sn", "2n", 0.3569, 0.5, 0.8563]], "relaxed_in": "r²SCAN", "starting_structure": "a calculated one from the Alexandria database"}, "ground_state": {"method": "r²SCAN", "program": "dft", "energy_above_hull_meV_per_atom": 103}, "notes_on_the_results": {"notes": ["By their coarse meshes of k-points, the list's energies can be several meV off.", "Spins are opposed in all of the Fe–Fe pairs at 2.76 Å and in none at 3.28 Å. The spins form alternating (001) layers, 2.5 to 6.6 Å apart.", "This is the lowest state found from 23 collinear starts. The list's distances and energies, per Fe, are from rougher runs with fewer k-points, on the structure relaxed from parallel spins. With the two compared states relaxed and with the full k-points, this state lies 7.7 meV per Fe below parallel spins. The order that is lowest in the list has no final run to set against this one, so the pattern of the opposed spins is in doubt. The list leaves out further states, from +15.7 up.", "This order ends lower than in the list, after a relaxation that strains the crystal by up to 1.0% and shifts atoms by up to 0.05 Å."]}}